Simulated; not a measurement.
{"formula": "Bi2CoO6", "space_group": "P321", "property": "orbital make-up of the electronic states", "method": {"name": "r²SCAN+U (U = 2.3 eV on Co), with Löwdin's projections of the states", "program": "our DFT code", "known_error": "In our tests on eleven compounds of Cr to Ni, VASP's U, which acts on other orbitals than our DFT code's, gave the d states 1 to 9 points more of the valence edge, in one made the lowest empty state another band's, and moved the d states' centre up by up to 0.4 eV and the anion's p down by up to 0.6 in the five where those were compared, while another choice of orbitals often changes a share by 10 to 60% of itself."}, "notes": ["Our DFT code projects the states on free atoms' orbitals, made orthogonal by Löwdin's method, and our own script averages over energy, so counts and shares are approximate.", "A shell's centre is the mean energy of the middle 80% of its filled states, over all its element's atoms, and its marks are the means around their 10% and 90% points. Its count includes its share of the bonds, so a formally empty shell has one too.", "What a shell has below the lowest energy that is counted, as in the 2s bands of N, O and F, is left out, so its count can be short.", "Energies are from the Fermi level, and states are counted down to −12 eV, or −17 for Bi 6s. A shell may have gaps between its marks, so its centre is a mean and needn't be a level. Weight in a distant band can pull a mark far out, and the centre too.", "The U lowers the filled states of the shell that it acts on and raises the empty ones, so these figures depend on its size.", "Densities of states are of both spins, and are converged to about 5%, except beside narrow peaks and in dips. Those at the Fermi level are averaged over about 0.1 eV, so beside a steep edge they take in its tail.", "The rest of the states lies in shells that aren't named, such as most elements' outer s, or in no orbital, as between the atoms. Most metals' empty p shells aren't projected on, so their neighbours' counts and shares take in part of that weight.", "These states are calculated without spin–orbit coupling, which would split Bi 6p."], "caution": "The crystal's structure or ground state is in some doubt; see the notes after the results.", "structure": {"cell": {"a": 8.824, "c": 4.921}, "sites": [["Bi", "3e", 0.3731, 0, 0], ["Bi", "3f", 0.7072, 0, 0.5], ["Co", "1a", 0, 0, 0], ["Co", "2d", "1/3", "2/3", 0.4937], ["O", "6g", 0.0863, 0.2018, 0.2187], ["O", "6g", 0.1329, 0.5973, 0.2754], ["O", "6g", 0.2268, 0.4612, 0.7127]], "relaxed_in": "r²SCAN+U (U = 2.3 eV on Co)", "starting_structure": "a calculated one from the Materials Project"}, "values": {"filled_shells": {"Bi 6s": {"electrons_per_atom": 1.3, "centre_eV": -9.45, "lower_mark_eV": -11.0, "upper_mark_eV": -2.4}, "Bi 6p": {"electrons_per_atom": 1.1, "centre_eV": -5.09, "lower_mark_eV": -6.5, "upper_mark_eV": -2.5}, "Co 3d": {"electrons_per_atom": 7.1, "centre_eV": -2.96, "lower_mark_eV": -5.4, "upper_mark_eV": -1.1}, "O 2p": {"electrons_per_atom": 4.9, "centre_eV": -3.56, "lower_mark_eV": -6.6, "upper_mark_eV": -1.4}}, "states_at_the_fermi_level_per_eV_per_atom": 0.34, "mean_states_per_eV_per_atom_in_ranges_from_the_fermi_level": {"−1.5 to 0 eV": 0.42, "−0.3 to 0 eV": 0.28, "0 to 0.3 eV": 0.29, "0 to 1.5 eV": 0.19}, "shares_at_the_fermi_level_percent": {"O 2p": 59, "Bi 6s": 21, "Co 3d": 13, "Bi 6p": 3, "the rest": 5}, "states_at_the_fermi_level_per_eV_per_atom_of_its_element": {"Bi 6s": 0.33, "Bi 6p": 0.04, "Co 3d": 0.38, "O 2p": 0.3}}, "ground_state": {"method": "r²SCAN+U", "program": "our DFT code", "energy_above_hull_meV_per_atom": 44, "magnetic_order": "none"}, "notes_on_the_results": {"notes": ["Within 1.5 eV of the Fermi level the density of states, per eV and atom and averaged over about 0.1 eV, is highest (1.09) at −1.45 eV. Within 1.5 eV of the Fermi level it is lowest (0.004) at +0.60 eV.", "The remaining notes are on the crystal's structure and ground state.", "The crystal comes out as a metal with its U, which suits insulators: a U favours moments, and an order of charges or orbitals that would open a gap can be missed."]}, "run_times": {"this_property": ["Our DFT code, r²SCAN+U single point with density of states (27 atoms, 175 k-points, 1,134-point k-mesh for the density of states): 2.2 min on 16 vCPUs (AMD EPYC)."]}}